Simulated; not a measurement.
{"formula": "K2OsO2Cl4", "space_group": "I4/mmm", "property": "dielectric response", "method": {"name": "r²SCAN perturbation theory, at 0 K", "program": "dft"}, "notes": ["The indices and the reflectance, at normal incidence, hold well below the gap and above the vibrations, and the polarisability is by Clausius and Mossotti's relation. A single permittivity is a mean over directions, and the single index and the reflectance follow from the mean electronic permittivity. The principal indices are listed lowest first, and the birefringence is their spread.", "Tensors have x along a and y in the plane of a and b, and a Born tensor is that of the atom at its site's listed position, with a row for each direction of the field.", "The listed frequencies are harmonic, at Γ and transverse, with each degenerate set given once, and a negative one is imaginary. Stability away from Γ wasn't calculated.", "The values leave out spin–orbit coupling.", "The remaining notes are on the crystal's structure and ground state.", "The gap in r²SCAN is typically 20 to 30% too narrow, by our tests."], "values": {"static_permittivity": null, "electronic_permittivity": 2.89, "ionic_permittivity": null, "refractive_index": 1.7, "principal_refractive_indices": [1.642, 1.728, 1.728], "birefringence": 0.086, "reflectance_below_the_gap": 0.067, "electronic_polarisability_Å3_per_formula_unit": 19.7, "static_permittivity_tensor": null, "electronic_permittivity_tensor": [[2.99, 0, 0], [0, 2.99, 0], [0, 0, 2.7]], "born_charges_e": [{"site": "K", "mean": 1.19, "tensor": [[1.17, 0, 0], [0, 1.17, 0], [0, 0, 1.25]]}, {"site": "Os", "mean": 3.42, "tensor": [[3.51, 0, 0], [0, 3.51, 0], [0, 0, 3.24]]}, {"site": "O", "mean": -1.26, "tensor": [[-0.92, 0, 0], [0, -0.92, 0], [0, 0, -1.93]]}, {"site": "Cl", "mean": -0.82, "tensor": [[-1.0, -0.51, 0], [-0.51, -1.0, 0], [0, 0, -0.47]]}], "infrared_active_frequencies_cm-1": [-32, 94, 101, 174, 187, 300, 886], "permittivity_that_each_adds": null, "other_optical_frequencies_cm-1": [-37, 72, 104, 105, 144, 172, 272, 295, 311, 954], "highest_polar_longitudinal_frequency_cm-1": 911}, "measured": ["Measured: refractive index 1.665 (tetragonal, single crystal, at 589.3 nm, along c).", "Measured: refractive index 1.757 (tetragonal, single crystal, at 589.3 nm, in the basal plane)."], "structure": {"cell": {"a": 7.043, "c": 8.599}, "sites": [["K", "4d", 0, 0.5, 0.25], ["Os", "2a", 0, 0, 0], ["O", "4e", 0, 0, 0.2016], ["Cl", "8h", 0.2411, 0.2411, 0]], "relaxed_in": "r²SCAN", "starting_structure": "a measured one from the Crystallography Open Database"}, "ground_state": {"method": "r²SCAN", "program": "dft", "energy_above_hull_meV_per_atom": 14, "magnetic_order": "none"}, "notes_on_the_results": {"notes": ["The static permittivity is too unsure to count as a result. A vibration at Γ is imaginary, at 37i cm⁻¹, so in r²SCAN the crystal would distort, unless zero-point motion or heat holds it. The ions' response holds only at a minimum. Moving the atoms along the vibration at 37i cm⁻¹ would lower the space group to C2/m, or further, depending on how its components are combined. From the electrons and the real vibrations alone, the static permittivity would be 3.69 in the plane of a and b and 4.79 along c, with a mean of 4.06. That leaves out a polar vibration that came out imaginary or at zero, so a real crystal's value may be far higher for a field along that vibration's dipole.", "The lowest optical vibration's kinetic energy is 48% Cl, 37% K and 16% O, and the highest one's 100% O.", "The structure's symmetry forbids piezoelectricity."], "on_the_method": {"known_error": "In our tests against measurements, in r²SCAN, electronic permittivities under 5, in transition metals' compounds, were typically 10% off (4 crystals)."}}, "run_times": {"this_property": ["r²SCAN DFPT Γ-point phonons, permittivity and Born charges with their ground state (9 atoms, 4×4×4 k-mesh, further k-points of its own for the field's response): 18 s on 16 vCPUs (AMD EPYC)."]}}